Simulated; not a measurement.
{"formula": "Fe3Zn10", "space_group": "Fmm2", "property": "Bader charges", "method": {"name": "r²SCAN, with Bader's analysis of the density", "program": "our DFT code", "known_error": "In our tests on over 100 crystals, our DFT code's and VASP's mean charges of an element differed by 0.01 e in the median, and by about 0.3 e at most, in perchlorates, where our DFT code's match a calculation with all the electrons."}, "notes": ["Sites are numbered by element in the order of the structure's list, and are given only where an element's atoms differ by 0.05 e or more.", "A Bader charge is not an oxidation state: in a salt it's usually smaller, and in an alloy it also counts how the atoms share the space.", "Our own script averages the atoms' charges, and gives any maximum of the density on a bond between two like atoms of a non-metal or metalloid to those atoms.", "Electrons between the atoms, as in an electride, count as an atom's unless the density has a maximum there.", "The remaining notes are on the crystal's structure and ground state.", "r²SCAN puts the magnetic metals Cr, Fe and Co too low in energy beside many of their compounds, so one that has been made can seem unstable, most of all where that element is among its competing phases.", "r²SCAN can give a metal moments that are too large, or that the real one lacks, and can choose the wrong order."], "structure": {"cell": {"a": 12.569, "b": 12.59, "c": 8.918}, "sites": [["Fe", "8c", 0, 0.1631, 0], ["Fe", "8d", 0.1031, 0, 0.0656], ["Fe", "8d", 0.1702, 0, 0.3347], ["Zn", "4a", 0, 0, 0.529], ["Zn", "4a", 0, 0, 0.815], ["Zn", "8c", 0, 0.1035, 0.2721], ["Zn", "8c", 0, 0.1941, 0.7174], ["Zn", "8d", 0.1963, 0, 0.6158], ["Zn", "16e", 0.1256, 0.1771, 0.4752], ["Zn", "16e", 0.178, 0.1295, 0.8646], ["Zn", "16e", 0.1788, 0.1778, 0.1685]], "relaxed_in": "r²SCAN", "starting_structure": "a calculated one from the Materials Project"}, "values": {"mean_charges_e": {"Fe": 0.02, "Zn": -0.01}, "charges_of_unlike_sites_e": {"Fe1": -0.01, "Fe2": 0.08, "Fe3": 0.0, "Zn1": 0.0, "Zn2": 0.03, "Zn3": -0.04, "Zn4": -0.02, "Zn5": 0.0, "Zn6": 0.0, "Zn7": -0.01, "Zn8": 0.01}, "mean_basin_volumes_Å3": {"Fe": 12.3, "Zn": 13.9}}, "ground_state": {"method": "r²SCAN", "program": "our DFT code", "energy_above_hull_meV_per_atom": 4, "magnetic_order": "ferromagnetic"}, "run_times": {"this_property": ["Our DFT code, r²SCAN single point with Bader charges (26 atoms, 256 k-points, spin-polarised): 2.1 min on 16 vCPUs (AMD EPYC)."]}}